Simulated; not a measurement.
{"formula": "ThAs2", "space_group": "Pnma", "property": "Bader charges", "method": {"name": "r²SCAN, with Bader's analysis of the density", "program": "our DFT code", "known_error": "In our tests on over 100 crystals, our DFT code's and VASP's mean charges of an element differed by 0.01 e in the median, and by about 0.3 e at most, in perchlorates, where our DFT code's match a calculation with all the electrons."}, "notes": ["Sites are numbered by element in the order of the structure's list, and are given only where an element's atoms differ by 0.05 e or more.", "A Bader charge is not an oxidation state: in a salt it's usually smaller, and in an alloy it also counts how the atoms share the space.", "Our own script averages the atoms' charges, and gives any maximum of the density on a bond between two like atoms of a non-metal or metalloid to those atoms.", "Electrons between the atoms, as in an electride, count as an atom's unless the density has a maximum there.", "The values leave out spin–orbit coupling."], "structure": {"cell": {"a": 7.36, "b": 4.033, "c": 9.816}, "sites": [["Th", "4c", 0.2032, 0.25, 0.1522], ["As", "4c", 0.0975, 0.25, 0.4577], ["As", "4c", 0.1022, 0.25, 0.8387]], "relaxed_in": "r²SCAN", "starting_structure": "a calculated one from the Open Quantum Materials Database"}, "values": {"mean_charges_e": {"Th": 1.96, "As": -0.98}, "charges_of_unlike_sites_e": {"As1": -0.62, "As2": -1.34}, "mean_basin_volumes_Å3": {"Th": 21.8, "As": 25.5}}, "ground_state": {"method": "r²SCAN", "program": "our DFT code", "energy_above_hull_meV_per_atom": 0, "magnetic_order": "none"}, "run_times": {"this_property": ["Our DFT code, r²SCAN single point with Bader charges (12 atoms, 320 k-points): 18 s on 16 vCPUs (AMD EPYC)."]}}